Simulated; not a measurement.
{"step": "CH3CH(CH3)OH* → CH3CH(CH2)OH* + H*", "face": "Ni(111)", "about": "Part of a network of reactions for the thermal atomic layer deposition of Ni on itself. The slab was cut from the crystal at rev-vdW-DF2's lattice (a = 3.497 Å), and is 6.1 Å thick, with its lowest 50% of atoms held. It's a magnet in rev-vdW-DF2, with up to 0.7 μB on an atom, and the learned potentials that proposed its structures take no spin. In rev-vdW-DF2's tests of this slab with Cl, CO and an adatom, a finer k-mesh than the energies' moved an energy of adsorption by up to 0.01 eV (0.8%), a wider cell (where the site was the same) by 0.007 eV (0.4%), and more held layers by 0.01 eV (0.6%), where the percentages are of those energies' mean size. r²SCAN+rVV10 makes the clean slab a stronger magnet than rev-vdW-DF2 does (0.81 μB an atom against 0.65), and can stand apart on it: counted from CH₄ and H₂, it puts a C atom 0.48 eV higher, against at most 0.13 on the pure metals without spin.", "method": "Plane-wave PAW DFT in our DFT code. rev-vdW-DF2 made the structures and vibrations, from starts that learned potentials proposed, and r²SCAN+rVV10, optB88-vdW and RPBE are single points on those structures. optB88-vdW is close kin to rev-vdW-DF2, so their agreement shows little, and RPBE has no dispersion, so it binds large fragments too weakly. A star marks what is adsorbed. Each fragment is alone in its cell on a clean face, where a film that grows is crowded and rough. Energies are electronic, with no zero-point energy unless they say so. The slab is Ni64, with its lowest 32 atoms held, in a cell of 0.85 nm² by 25 Å, with a dipole correction. Its k-mesh is 2×2 shifted for structures and 3×3 shifted for energies, which are extrapolated from a Gaussian smearing of 0.2 eV. Each energy had a search for lower electronic states. rev-vdW-DF2's also tested for a magnet, and the other methods have spin only where it found one. Wavenumbers are with the slab held still, so by the reduced mass the stretch of a bond to one of its atoms is too low, by up to about half where that atom is much the lighter. Reactants and products are each at their lowest found, and apart, from runs that aren't among those timed here. Free molecules and solids were relaxed in rev-vdW-DF2 too, in cells and meshes of their own, and each method has one cutoff for them and the slab. Atoms count as bonded within 1.22 times the sum of their covalent radii plus 0.1 Å, and hollows of different stacking aren't told apart.", "search": "The learned potential PET-MAD began 18 scans and 40 guesses with the bonds half made, and refined the lowest, which it also tried at 24 other places. Another learned potential climbed from 32 copies of the lowest tops. DFT tried 4 of the lowest paths, and a lower one may exist. Moves between sites and conformers are taken to be faster than the step. One calculator jumped between all these structures, which is the likely cause of any warning on its trajectory's energy.", "known_errors": ["Against 15 barriers of small molecules on Ru, Rh, Ir and NiAl, derived from measurements (three are those of functionals that match molecular beams, one of them RPBE), the mean absolute error was 0.41 eV (46% of the mean size) in rev-vdW-DF2, 0.50 (55%) in r²SCAN+rVV10, 0.35 (39%) in optB88-vdW and 0.16 (18%) in RPBE. On average rev-vdW-DF2 put the 7 from the gas 0.56 eV (77%) too low, the 5 splittings on the surface 0.29 eV (31%) too low and the 3 recombinations 0.28 eV (22%) too high. In rev-vdW-DF2, 29 differences between them of over 0.2 eV (0.87 on average) were 58% off, and 86% had the right sign. So rev-vdW-DF2 missed our pass mark (0.2 eV and 25%, with differences under 50% off and 85% right in sign). RPBE met it. Trends between faces are barely tested. No measured case had a halogen, a precursor or a large ligand, or was on Mo or a silicide.", "A random 162 steps were searched again on PET-MAD alone, about three times as hard and from another seed. In rev-vdW-DF2 its top was over 0.1 eV lower (about 14% of a typical barrier) in 24, and that much higher in 11. Only 10 of the lower ones were converged saddles that lead to the products, and those were at most 0.5 eV lower.", "As a test of the program alone, VASP made r²SCAN+rVV10 single points on the same structures for 1099 steps of smaller fragments without spin. Its barriers differed from our DFT code's by a mean 0.004 eV (0.6% of their mean size), and by at most 0.03."], "outcome": "The top is a saddle that was converged on DFT's forces, with a negative curvature along its mode. DFT relaxations from its two sides gave the structures before and after it. Those could stop at 0.05 eV/Å, so either may be a shelf and no true minimum.", "top_above_the_reactants_eV": {"rev-vdW-DF2": 0.81, "r²SCAN+rVV10": 0.83, "optB88-vdW": 0.91, "RPBE": 1.09, "range": "0.28 eV, 31% of their mean size (0.10 eV without RPBE)"}, "top_above_the_free_molecule_eV": {"rev-vdW-DF2": 0.09, "r²SCAN+rVV10": -0.08, "optB88-vdW": 0.1, "RPBE": 1.18, "range": "1.26 eV, 348% of their mean size (0.18 eV without RPBE)", "signs": "differ"}, "reaction_energy_eV": {"rev-vdW-DF2": 0.15, "r²SCAN+rVV10": 0.12, "optB88-vdW": 0.21, "RPBE": 0.46, "range": "0.34 eV, 145% of their mean size (0.09 eV without RPBE)", "signs": "agree"}, "rates": {"about": "By transition-state theory, at kT/h over the highest in free energy of the top and the two sides, with no tunnelling, diffusion or count of equivalent paths. Where two fragments meet, a constant is per site, and is to be multiplied by both coverages. The adsorbate's atoms vibrate harmonically on a rigid slab, with imaginary modes and those under 50 cm⁻¹ raised to that, which understates the entropy of what is loosely bound.", "°C": [200, 300, 400], "forward": {"rev-vdW-DF2_zero_point_change_to_the_top_eV": -0.16, "rev-vdW-DF2_prefactor_over_the_top_at_300_°C_per_s": "7.7e+11", "log10_rate_constant_per_s": {"rev-vdW-DF2": [4.9, 6.1, 7.0], "r²SCAN+rVV10": [4.7, 6.0, 6.9], "optB88-vdW": [3.8, 5.2, 6.3], "RPBE": [1.9, 3.6, 4.9], "range": [3.0, 2.5, 2.1], "range_without_RPBE": [1.1, 0.9, 0.7]}}, "backward": {"rev-vdW-DF2_zero_point_change_to_the_top_eV": -0.03, "rev-vdW-DF2_prefactor_over_the_top_at_300_°C_per_s": "7.5e+12", "log10_rate_constant_per_s": {"rev-vdW-DF2": [6.1, 7.3, 8.2], "r²SCAN+rVV10": [5.6, 6.9, 7.9], "optB88-vdW": [5.7, 7.0, 7.9], "RPBE": [6.4, 7.6, 8.4], "range": [0.8, 0.7, 0.5], "range_without_RPBE": [0.5, 0.4, 0.3]}}, "from_the_gas": {"about": "Of an ideal gas that is trapped at every collision, and then either leaves or takes this step, on 15 sites a nm².", "collisions_per_site_and_s_at_10_Pa": [10000.0, 9500.0, 8700.0], "log10_chance_per_collision": {"rev-vdW-DF2": [-4.7, -4.6, -4.5], "r²SCAN+rVV10": [-2.8, -3.1, -3.2], "optB88-vdW": [-4.8, -4.7, -4.6], "RPBE": [-16.2, -14.1, -12.6], "range": [13.4, 11.0, 9.4], "range_without_RPBE": [2.0, 1.6, 1.4]}}}, "in_rev-vdW-DF2": {"apart": {"CH3CH(CH3)OH*": "O to 1 Ni", "CH3CH(CH2)OH*": "C to 1 Ni; O to 1 Ni", "H*": "H to 3 Ni"}, "along_the_path": {"before": {"eV_against_the_top_on_the_structures_mesh": -0.8, "parting_C1–H3_Å": 1.1, "bonded": "O to 1 Ni"}, "top": {"eV_against_the_top_on_the_structures_mesh": 0.0, "parting_C1–H3_Å": 1.53, "bonded": "C to 1 Ni; H to 1 Ni; O to 1 Ni"}, "after": {"eV_against_the_top_on_the_structures_mesh": -0.61, "parting_C1–H3_Å": 2.81, "bonded": "C to 2 Ni; H to 1 Ni; H to 3 Ni; O to 1 Ni"}}, "at_the_top": {"bonds_to_the_slab_Å": {"C1–Ni(s)": [2.1], "H3–Ni(s)": [1.56], "O11–Ni(s)": [2.09]}, "own_bonds_Å": {"C1–C5": 1.52, "C5–C7": 1.52, "C5–O11": 1.46}, "bader_charge_e": -0.12, "bader_charges_e": {"C1": -0.16, "C5": 0.45, "C7": 0.02, "O11": -1.04}, "work_function_eV": {"clean": 5.33, "with_it": 4.07}, "d_band_centre_of_the_bonded_atoms_when_clean_eV": -1.46, "moment_of_the_cell_μB": {"clean": 41.45, "with_it": 40.82}, "largest_move_of_a_slab_atom_Å": 0.16, "wavenumbers_cm-1": "917i 69 93 111 143 179 233 248 400 446 453 497 571 728 804 901 947 1013 1047 1103 1131 1238 1302 1338 1359 1380 1439 1441 1601 2911 2931 2943 2989 3009 3026 3509", "structure_Å": "C1 0.00 0.00 2.25; H2 1.04 0.36 2.31; H3 -0.86 -0.60 1.14; H4 -0.04 -0.97 2.77; C5 -0.97 0.98 2.89; H6 -2.00 0.62 2.77; C7 -0.66 1.24 4.36; H8 0.36 1.62 4.48; H9 -1.37 1.97 4.78; H10 -0.74 0.30 4.93; O11 -0.98 2.26 2.18; H12 -0.12 2.71 2.32; Ni(s) 0.17 0.04 0.16; Ni(s) -1.10 2.23 0.09"}}, "notes": ["No barrier was sought between the gas and its adsorbed state."], "run_times": ["a search for a fragment's poses with the learned potential PET-MAD (76 atoms): 478 s on 16 vCPUs (AMD EPYC).", "a search for a step's saddles with the learned potential PET-MAD (76 atoms): 635 s on 16 vCPUs (AMD EPYC).", "rev-vdW-DF2 search for a saddle and its ends in our DFT code, with the learned potential PET-MAD choosing the steps, 2 runs (76 atoms): 1,168 to 6,551 s each on 16 vCPUs (AMD EPYC, Intel Xeon).", "rev-vdW-DF2 relaxation of a slab in our DFT code (64 atoms): 78 s on 16 vCPUs (AMD EPYC).", "rev-vdW-DF2 single point on a slab in our DFT code, with a search for lower electronic states, 3 runs (64 to 76 atoms): 123 to 237 s each on 16 vCPUs (AMD EPYC).", "r²SCAN+rVV10 single point on a slab in our DFT code, with a search for lower electronic states, 2 runs (64 to 76 atoms): 859 to 969 s each on 16 vCPUs (AMD EPYC, Intel Xeon).", "optB88-vdW single point on a slab in our DFT code, with a search for lower electronic states, 2 runs (64 to 76 atoms): 182 to 463 s each on 16 vCPUs (AMD EPYC, Intel Xeon).", "RPBE single point on a slab in our DFT code, with a search for lower electronic states, 2 runs (64 to 76 atoms): 176 to 187 s each on 16 vCPUs (AMD EPYC, Intel Xeon).", "searches for saddles and their ends with a learned potential, and not DFT (76 atoms): 20 s on one shared H100.", "rev-vdW-DF2 force constants of an adsorbate by finite differences in our DFT code, 2 runs (76 atoms): 2,341 to 2,358 s each on 16 vCPUs (Intel Xeon)."]}